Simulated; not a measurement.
{"material": "amorphous Bi₅₀Pb₃₆Zr₁₄ oxide", "nominal_atomic_percent": {"Bi": 20.92, "O": 58.16, "Pb": 15.06, "Zr": 5.86}, "how_its_cells_were_made": "The learned potential PET-MAD-S 1.6 cooled 6 melts of about 100 atoms (starting temperature 4200 to 4500 K) at 91 to 98 K/ps, with its pressure corrected to DFT's, to 45% of their starting temperature, and then to 300 K in a few ps. VASP, in r²SCAN+rVV10 without spin, then relaxed each glass's atoms and volume at 0 K. Springs kept the hot anions from pairing. So fast a quench leaves more disorder than a real glass has, and the composition may really crystallise or unmix.", "cell": "Number 3 of 6. One cell's values scatter about the glass's.", "atoms_in_the_cell": {"Bi": 20, "O": 57, "Pb": 15, "Zr": 6}, "structure": {"method": "A learned potential's quench, last relaxed in r²SCAN+rVV10 by our DFT code.", "cubic_cell_side_angstrom": 12.257, "positions_angstrom": {"Bi": [[8.67, 0.08, 5.0], [4.14, 5.24, 10.15], [2.14, 4.22, 0.62], [2.33, 7.57, 12.07], [6.35, 11.68, 7.99], [3.07, 8.58, 6.02], [12.21, 10.14, 11.56], [2.2, 4.71, 6.62], [8.61, 6.79, 2.67], [0.0, 0.16, 2.37], [7.63, 8.99, 5.27], [8.59, 9.46, 0.2], [9.46, 8.68, 8.99], [5.56, 12.09, 1.6], [7.1, 2.87, 10.92], [1.61, 11.25, 8.87], [5.11, 2.7, 5.91], [8.29, 3.98, 4.72], [2.73, 2.22, 3.4], [5.53, 4.09, 1.84]], "O": [[10.12, 8.33, 2.15], [11.02, 7.35, 8.34], [5.36, 3.52, 9.82], [2.87, 3.76, 8.77], [5.88, 6.41, 9.43], [5.46, 7.43, 11.98], [8.64, 6.65, 9.46], [2.99, 10.58, 5.26], [1.3, 9.02, 10.35], [2.91, 2.89, 5.92], [10.58, 3.41, 4.87], [1.46, 9.07, 7.24], [4.53, 1.37, 4.38], [1.5, 5.24, 11.1], [7.11, 8.43, 2.86], [6.91, 1.48, 8.87], [3.6, 4.45, 2.69], [4.15, 7.61, 3.16], [1.21, 1.74, 1.4], [1.41, 11.38, 1.23], [7.7, 2.28, 5.84], [9.34, 10.25, 4.98], [1.88, 6.29, 1.58], [8.16, 12.15, 7.04], [0.65, 8.52, 0.69], [3.63, 9.01, 0.77], [6.22, 9.97, 0.74], [4.13, 4.69, 0.02], [5.09, 0.59, 6.75], [1.37, 0.53, 3.94], [10.32, 1.59, 7.75], [7.64, 8.96, 10.61], [6.06, 6.06, 2.16], [8.93, 7.38, 4.75], [8.6, 3.12, 2.85], [2.6, 2.31, 11.22], [6.83, 11.76, 4.28], [8.79, 3.14, 9.78], [3.87, 1.4, 1.71], [1.75, 7.8, 4.58], [8.02, 8.34, 7.36], [10.78, 5.63, 3.02], [7.23, 4.86, 11.62], [8.82, 4.32, 7.41], [12.18, 10.6, 3.67], [8.26, 7.42, 0.45], [4.34, 11.87, 12.12], [1.21, 4.92, 4.56], [10.46, 8.74, 11.36], [0.83, 0.99, 8.49], [5.58, 10.31, 6.38], [11.82, 10.84, 9.23], [1.66, 11.85, 10.88], [6.0, 3.98, 4.16], [4.49, 10.98, 2.99], [3.75, 5.79, 5.23], [0.23, 3.99, 7.34]], "Pb": [[12.02, 2.12, 6.31], [3.88, 1.85, 9.36], [10.22, 5.04, 9.03], [0.82, 11.29, 5.57], [4.95, 9.78, 11.18], [5.71, 6.33, 4.51], [2.42, 9.77, 2.65], [0.89, 7.46, 8.69], [11.03, 8.73, 4.24], [11.36, 5.57, 5.24], [11.18, 0.73, 9.63], [7.21, 6.22, 7.6], [10.75, 3.47, 2.57], [0.89, 3.41, 9.79], [11.22, 7.0, 0.66]], "Zr": [[4.9, 11.59, 4.99], [8.46, 2.29, 7.84], [2.54, 6.17, 3.57], [7.15, 6.76, 11.03], [5.49, 8.09, 1.67], [2.52, 0.65, 0.18]]}}, "density": {"method": "The volume that VASP's r²SCAN+rVV10 gave after the learned potential's quench.", "known_error": "It was 4% from the measured density (root mean square) in 45 oxide glasses and dense films.", "g_per_cm3": 7.89}, "thermal_conductivity": {"method": "Calculated by the harmonic theory of Allen and Feldman, in r²SCAN+rVV10 without spin, by our plane-wave PAW DFT code. That relaxed the cell's atoms again at its volume, to 0.003 eV/Å, and found its force constants by perturbation theory, at 500 eV and Γ. They were interpolated to 4×4×4 wavevectors, with the long-ranged forces of the Born charges. A mode's diffusivity sums its couplings to the others by the heat flux, and we gave that sum's delta function a Gaussian's standard deviation of 0.76 meV, which is four spacings of the lower half of the modes. The modes have Bose–Einstein statistics, and the structure is frozen at every temperature. Anharmonicity, the long free paths of sound waves, any electrons' heat and a film's interfaces are left out.", "known_error": "It usually reads low, and it failed its check on films. For about 55 bulk oxide glasses at room temperature, it gave a median 0.8 of the measured value, and 0.65 to 1.1 for eight in ten. About a quarter of those were measured as diffusivities, which we multiplied by our own heat capacities. For 19 oxide and nitride films the median was 0.8 too, but that range was 0.5 to 1.6, and it predicted the changes between one laboratory's films no better than assuming none. In–Zn and In–Ga–Zn oxides read 0.45 to 0.75, and no oxide of Hf or Zr could be checked. Other temperatures are nearly unchecked, and the cold values can be much lower still, as Si₃N₄'s was at 100 K.", "at_300_k_w_per_m_k": 0.438, "along_x_y_and_z_at_300_k_w_per_m_k": [0.424, 0.441, 0.447], "by_temperature_w_per_m_k": {"100 K": 0.24, "150 K": 0.319, "200 K": 0.375, "250 K": 0.412, "300 K": 0.438, "400 K": 0.467, "500 K": 0.483, "600 K": 0.491}}, "dielectric_response": {"method": "Perturbation theory in r²SCAN+rVV10 by our DFT code, on a shifted 2×2×2 mesh, with the ions' part from the harmonic modes at Γ. One soft mode can dominate that part in a cell.", "known_error": "These weren't themselves checked against measurements. In 356 oxide cells both constants were a median 2% above those of a method in VASP, whose static constant erred by about 25% against measured oxides. That one was 1.6 to 1.8 times too high for five of nine films with much La or Zr, and only 0.4 to 0.6 of the four highest measured constants, those of Nb₂O₅, SrTa₂O₆, LaLuO₃ and a bismuth borate.", "electronic_dielectric_constant": 5.1, "static_dielectric_constant": 28.5, "mean_born_charges_e": {"Bi": 3.79, "O": -2.61, "Pb": 2.84, "Zr": 5.1}}, "run_times": ["r²SCAN+rVV10 relaxation, perturbation theory with a field and Allen–Feldman sums in our DFT code (98 atoms): 947 s on 16 vCPUs (AMD EPYC)."]}